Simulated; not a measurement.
{"formula": "Ti4Pd5Cu", "space_group": "P4/mmm", "property": "plasma frequency and Fermi velocity", "method": {"name": "r²SCAN", "program": "The DFT code and BoltzTraP2 26.3.1", "known_error": "In our tests on 28 metals, its plasma frequencies missed the measured ones by 13% in the median and were mostly too high, most of all in the magnets Fe and FeSn, at 1.7 and 2.6 times the measured."}, "notes": ["BoltzTraP2 interpolated the bands from 1125 irreducible k-points. The sums over the Fermi surface are at 300 K, without spin–orbit coupling. The plasma frequency is Drude's, unscreened. All electrons are taken to have one mean free path λ, which isn't calculated. Correlations that make electrons heavier are left out.", "These are the figures of the magnetic order that is given, and can change much with that order.", "The remaining notes are on the crystal's structure and ground state.", "r²SCAN can give a metal moments that are too large, or that the real one lacks, and can choose the wrong order."], "values": {"plasma_frequency_eV": 3.45, "rms_fermi_velocity_1e5_m_per_s": 3.52, "resistivity_times_mean_free_path_1e-16_ohm_m2": 15.2, "lowest_plasma_frequency_eV": 2.21, "highest_plasma_frequency_eV": 3.92, "resistivity_times_mean_free_path_along_best_axis_1e-16_ohm_m2": 11.7, "resistivity_times_mean_free_path_along_worst_axis_1e-16_ohm_m2": 38.6}, "structure": {"cell": {"a": 3.302, "c": 13.949}, "sites": [["Ti", "2g", 0, 0, 0.1036], ["Ti", "2g", 0, 0, 0.308], ["Pd", "1c", 0.5, 0.5, 0], ["Pd", "2h", 0.5, 0.5, 0.2019], ["Pd", "2h", 0.5, 0.5, 0.4033], ["Cu", "1b", 0, 0, 0.5]], "relaxed_in": "r²SCAN", "starting_structure": "a calculated one from the Alexandria database"}, "ground_state": {"method": "r²SCAN", "program": "dft", "energy_above_hull_meV_per_atom": 83, "magnetic_order": "antiferromagnetic"}, "notes_on_the_results": {"notes": ["The plasma frequency is 3.92 eV in the ab plane and 2.21 along c, with a root mean square of 3.45. On their own k-mesh, these sums have 0.56 states per eV and atom at the Fermi level.", "The resistivity times λ is 11.7 × 10⁻¹⁶ Ω m² in the ab plane and 38.6 along c, with a harmonic mean of 15.2."]}, "run_times": {"this_property": ["r²SCAN single point with band energies, 18 runs (20 atoms, 288 k-points, spin-polarised): from 39 s (bands at 40 k-points) to 86 s (bands at 160 k-points) on 16 vCPUs (AMD EPYC), summing to 22 min.", "BoltzTraP2, band interpolation and Boltzmann transport, 5 runs (20 atoms): from 5 s (24 bands, 40 irreducible k-points) to 20 s (26 bands, 1,125 irreducible k-points) on 4 vCPUs (AMD EPYC), summing to 44 s.", "Together these used 5.8 vCPU-hours."]}}